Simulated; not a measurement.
{"material": "amorphous Ta₇₉La₂₁ oxide", "family": "amorphous high-κ oxides", "design": {"base": "Ta", "second": "La", "second_percent": 21, "third": null, "third_percent": 0, "fourth": null, "fourth_percent": 0, "nitrogen": 0}, "nominal_atomic_percent": {"La": 6.38, "O": 69.6, "Ta": 24.01}, "method": "One cell of this glass, which learned potentials quenched from the melt and DFT then relaxed. One cell's values scatter about the glass's. Springs kept the hot anions from pairing. So fast a quench leaves more disorder than a real glass has, and the composition may really crystallise or unmix. VASP then calculated the cells in r²SCAN+rVV10 at one k-point, without spin. A cell counts as relaxed if no force is over 0.15 eV/Å. A learned potential proposes how the ions follow a strain or a field, and directions in which it slides are pinned. That can leave one cell's modulus a fifth too high. The moduli are Voigt's averages, an upper bound. Neighbours are counted within 1.32 times the cation's usual distance to its three nearest anions, and their means are over the cations. The mean bond length averages each kind of bond's median. The formation energy is from the elements' crystals and molecules, whose runs had their own cutoff and k-meshes, with no correction. The electrons' responses are plain r²SCAN's. The spectrum is of independent electrons on a finer mesh, with the empty bands raised by HSE06's shift. Tauc's line is fitted where α is 30,000 to 200,000 per cm, and no gap is given where it ends well below the cells' lowest transitions. The index is at 633 nm, from ε∞ in a finite field, with that spectrum's dispersion.", "check_against_measurements": {"summary": "Against measurements on dense films and bulk glasses of oxides and oxynitrides, this method's mean error, and its root-mean-square error in a change, were: density 1% low and 5% (45 cases); Young's modulus 18% low and 21% (29 cases); index 1% high and 3% (34 cases); dielectric constant κ 3% low and 37% (76 cases); Tauc gap 13% low and 23% (31 cases, and 1 with no value). Over amorphous materials of all sorts, they were 1% high and 2% for 50 bond lengths, and 1% high and 13% for 53 coordination numbers. No formation energy or thermal conductivity was compared.", "properties": {"density": {"bar": "met", "least_change_taken_as_resolved": "12%"}, "Young's modulus": {"bar": "missed, with an error in a change of 21% (23% among films), against a bar of 11% and 64% for predicting no change", "least_change_taken_as_resolved": "26%"}, "refractive index": {"bar": "missed, with an error in a change of 4.1% among films, against a bar of 3.5% and 19% for predicting no change", "least_change_taken_as_resolved": "7%"}, "dielectric constant κ": {"bar": "missed, with an error in a change of 37% (45% among films), against a bar of 15% and 90% for predicting no change", "least_change_taken_as_resolved": "57%"}, "Tauc gap": {"bar": "missed, with an error in a change of 23%, against a bar of 9% and 39% for predicting no change", "least_change_taken_as_resolved": "26%"}, "mean bond length": {"bar": "missed, with an error in a change of 2.7% among films, against a bar of 2% and 22% for predicting no change", "least_change_taken_as_resolved": "4%"}, "mean coordination number": {"bar": "missed, with an error in a change of 13% (15% among films), against a bar of 10% and 69% for predicting no change", "least_change_taken_as_resolved": "17%"}}}, "atoms_in_the_cell": {"La": 6, "O": 69, "Ta": 24}, "density_g_per_cm3": 7.645, "youngs_modulus_gpa": 97.719, "mean_coordination": 6.2, "mean_bond_length_angstrom": 2.095, "formation_energy_ev_per_atom": -3.183, "static_dielectric_constant": 20.075, "refractive_index": 2.115, "tauc_gap_ev": 4.699, "bulk_modulus_gpa": 80.729, "shear_modulus_gpa": 37.635, "electronic_dielectric_constant": 4.302, "hse06_gap_between_levels_at_gamma_ev": 4.761, "failures": [], "structure_from_the_learned_potential": {"cubic_cell_side_angstrom": 11.24, "positions_angstrom": {"La": [[8.623, 3.054, 1.58], [2.498, 8.342, 7.119], [7.353, 8.198, 4.584], [9.374, 11.02, 6.946], [10.27, 6.726, 7.474], [4.902, 2.89, 11.122]], "O": [[0.372, 1.294, 3.583], [11.226, 3.214, 0.071], [6.393, 7.185, 9.661], [9.733, 9.999, 1.155], [9.588, 6.972, 5.371], [4.792, 9.246, 8.022], [11.115, 4.194, 5.718], [3.633, 4.786, 6.46], [1.931, 6.094, 4.724], [9.656, 3.205, 9.331], [9.194, 7.738, 2.913], [3.728, 9.087, 10.391], [6.739, 2.868, 8.139], [1.378, 0.741, 6.218], [4.304, 4.789, 1.071], [4.629, 7.519, 5.948], [11.144, 1.381, 8.198], [7.909, 9.947, 10.525], [3.93, 1.084, 8.023], [0.402, 7.361, 2.926], [5.04, 2.127, 5.819], [2.087, 4.944, 10.174], [2.987, 8.79, 3.061], [9.753, 1.649, 5.692], [3.817, 0.49, 10.918], [2.29, 2.949, 4.766], [3.284, 10.848, 4.988], [7.122, 4.353, 10.467], [11.197, 9.979, 3.517], [2.046, 3.188, 7.637], [0.064, 5.658, 0.866], [5.685, 9.522, 3.665], [2.536, 2.69, 0.876], [8.656, 5.856, 9.153], [8.962, 1.009, 2.752], [9.189, 9.556, 5.076], [11.183, 8.152, 0.104], [7.455, 2.815, 4.777], [6.115, 5.729, 7.02], [2.455, 7.157, 0.91], [9.776, 8.722, 8.656], [6.511, 5.96, 4.225], [2.698, 0.445, 2.557], [6.686, 1.591, 0.323], [6.346, 3.552, 2.334], [8.823, 5.507, 1.075], [1.456, 7.945, 9.156], [9.158, 1.374, 11.204], [4.164, 6.449, 3.395], [1.411, 5.728, 7.374], [10.661, 10.892, 9.99], [6.395, 6.453, 1.234], [3.885, 6.646, 8.429], [7.249, 8.224, 7.032], [6.946, 0.239, 6.611], [1.99, 5.018, 2.316], [0.464, 8.417, 6.0], [1.74, 10.141, 0.406], [8.502, 0.932, 8.761], [5.899, 0.298, 9.222], [2.361, 10.553, 8.465], [8.791, 7.66, 0.0], [4.728, 4.142, 4.123], [5.134, 0.965, 3.261], [8.759, 4.386, 6.883], [4.371, 3.857, 9.108], [1.541, 1.442, 10.003], [0.251, 0.936, 0.95], [9.638, 3.802, 3.489]], "Ta": [[7.592, 0.512, 10.306], [1.964, 8.431, 10.873], [5.411, 5.305, 2.407], [1.411, 4.348, 0.585], [5.82, 1.412, 7.388], [1.927, 1.162, 4.442], [1.679, 4.579, 5.777], [5.763, 2.514, 4.079], [9.784, 9.309, 10.445], [10.586, 8.371, 4.461], [10.414, 0.014, 2.328], [10.069, 6.989, 1.401], [4.068, 10.308, 3.421], [4.104, 10.581, 9.265], [9.337, 3.345, 5.238], [2.298, 6.835, 2.842], [2.177, 0.766, 0.685], [10.742, 1.648, 10.123], [8.207, 4.054, 8.665], [5.046, 5.742, 5.468], [7.506, 6.205, 10.922], [3.07, 4.955, 8.493], [5.81, 7.53, 7.886], [1.824, 1.341, 7.984]]}}, "structure_relaxed_by_dft": {"cubic_cell_side_angstrom": 11.09, "positions_angstrom": {"La": [[8.445, 3.136, 1.819], [2.514, 8.16, 7.058], [7.256, 8.095, 4.522], [9.254, 10.816, 7.01], [10.206, 6.289, 7.398], [4.915, 2.604, 0.087]], "O": [[0.203, 1.083, 3.576], [0.316, 3.342, 11.054], [6.341, 7.114, 9.505], [8.966, 10.351, 0.756], [9.502, 6.884, 5.326], [4.762, 9.143, 7.963], [11.015, 4.197, 5.778], [3.741, 4.654, 6.375], [2.018, 6.113, 4.863], [9.796, 3.319, 8.978], [8.968, 7.681, 2.844], [3.711, 8.871, 10.391], [6.483, 3.205, 7.492], [1.34, 0.543, 6.171], [3.942, 4.694, 1.053], [4.645, 7.495, 5.831], [11.077, 1.378, 8.091], [7.73, 9.717, 9.712], [3.965, 1.009, 7.996], [0.309, 7.164, 2.966], [5.104, 1.806, 5.767], [2.212, 5.026, 10.023], [2.872, 8.664, 2.912], [9.569, 1.666, 5.782], [3.789, 0.391, 10.966], [2.2, 2.801, 4.715], [3.252, 10.61, 4.908], [7.025, 4.123, 10.286], [10.817, 9.662, 3.013], [2.142, 3.117, 7.513], [0.114, 5.618, 0.84], [5.618, 9.349, 3.511], [2.537, 2.629, 0.955], [8.51, 5.652, 9.017], [8.703, 1.001, 2.864], [9.132, 9.542, 5.036], [10.92, 8.236, 0.239], [7.399, 2.902, 4.479], [6.219, 5.789, 6.755], [2.343, 6.841, 0.975], [9.889, 8.524, 8.416], [6.448, 5.825, 3.981], [2.514, 0.368, 2.554], [6.675, 1.118, 0.64], [6.105, 3.475, 2.105], [8.653, 5.438, 1.055], [1.433, 7.772, 9.138], [9.04, 1.851, 11.025], [4.12, 6.375, 3.387], [1.521, 5.613, 7.367], [9.943, 11.016, 9.644], [6.165, 6.284, 1.047], [4.005, 6.492, 8.285], [7.268, 8.289, 6.929], [6.989, 0.19, 6.701], [1.884, 4.909, 2.578], [0.628, 8.47, 5.756], [1.606, 10.017, 0.297], [7.761, 1.661, 8.817], [5.826, 0.34, 9.354], [2.353, 10.365, 8.435], [8.631, 7.578, 11.026], [4.641, 4.018, 4.062], [4.96, 0.942, 3.084], [8.652, 4.396, 6.771], [4.412, 3.61, 9.152], [1.599, 1.388, 9.877], [0.116, 0.975, 0.887], [9.756, 3.811, 3.505]], "Ta": [[7.753, 0.446, 10.425], [1.945, 8.245, 10.822], [5.246, 5.212, 2.281], [1.721, 4.493, 0.705], [5.941, 1.388, 7.574], [1.8, 1.015, 4.387], [1.757, 4.443, 5.778], [5.621, 2.387, 4.109], [9.543, 9.16, 10.114], [10.433, 8.284, 4.417], [10.053, 0.036, 2.168], [9.938, 6.891, 1.391], [4.022, 10.183, 3.303], [4.113, 10.401, 9.265], [9.223, 3.34, 5.215], [2.219, 6.772, 2.985], [2.07, 0.759, 0.683], [10.694, 1.935, 9.992], [8.018, 3.77, 8.53], [5.017, 5.686, 5.31], [7.426, 6.042, 10.666], [3.206, 4.786, 8.434], [5.835, 7.489, 7.724], [1.877, 1.222, 7.881]]}}, "run_times": ["melt and quench on the learned potential PET-MAD-S 1.6 (with VASP's single points, to correct its pressure), 6 runs (98 to 99 atoms): 5,753 to 19,646 s each on 4 vCPUs (AMD EPYC).", "r²SCAN+rVV10 relaxation in VASP, 6 runs (98 to 99 atoms): 808 to 2,446 s each on 16 vCPUs (AMD EPYC, Intel Xeon).", "r²SCAN response to a field in VASP, 4 runs (98 to 99 atoms): 2,700 to 4,158 s each on 16 vCPUs (AMD EPYC, Intel Xeon).", "r²SCAN+rVV10 force constants in VASP, 4 runs (98 to 99 atoms): 918 to 1,286 s each on 16 vCPUs (AMD EPYC).", "r²SCAN+rVV10 elastic constants in VASP, 6 runs (98 to 99 atoms): 1,095 to 2,349 s each on 16 vCPUs (AMD EPYC, Intel Xeon).", "HSE06 levels in VASP, 4 runs (98 to 99 atoms): 361 to 589 s each on 16 vCPUs (AMD EPYC).", "r²SCAN optical spectrum in VASP, 4 runs (98 to 99 atoms): 1,024 to 1,320 s each on 16 vCPUs (AMD EPYC)."]}